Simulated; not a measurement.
{"series": "CHCCHCCH* + O* → CHCCHCC* + OH*, on the clean faces of conductors", "what_changes": "the face", "about": "These values are gathered from the members' own records, and the series may have further members that aren't given here. A pair of members is compared in the methods that have both. The methods disagree on it if two put it in opposite orders, each by more than any stated margin, and it's otherwise too close to tell if one is within that margin. Signs are counted likewise. A percentage is null where the mean size is within the margin. Agreement between methods doesn't show that they're right.", "quantities": [{"quantity": "the reaction's energy, in eV", "methods_and_checks": ["Plane-wave PAW DFT. rev-vdW-DF2 made the structures and vibrations, from starts that learned potentials proposed, and r²SCAN+rVV10, optB88-vdW and RPBE are single points on those structures. optB88-vdW is close kin to rev-vdW-DF2, so their agreement shows little, and RPBE has no dispersion, so it binds large fragments too weakly. A star marks what is adsorbed. Each fragment is alone in its cell on a clean face, where a film that grows is crowded and rough. Energies are electronic, with no zero-point energy unless they say so. Against 9 binding energies of H, O and small molecules on Ru, Rh and Ir, derived from measurements, the mean absolute error was 0.33 eV (29% of the mean size) in rev-vdW-DF2, 0.49 (43%) in r²SCAN+rVV10, 0.33 (29%) in optB88-vdW and 0.29 (25%) in RPBE. In rev-vdW-DF2, all of them were too strong. RPBE's error is mostly that of NH₃ and two alkanes, which it binds too weakly or not at all. In rev-vdW-DF2, 7 differences between them of over 0.2 eV (0.61 on average) were 25% off, and 100% had the right sign. So rev-vdW-DF2 missed our pass mark (0.2 eV and 25%, with differences under 50% off and 85% right in sign). Trends between faces are barely tested. No measured case had a halogen, a precursor or a large ligand, or was on Mo or a compound."], "members": [{"member": "Ir(100)", "rev-vdW-DF2": 0.25, "r²SCAN+rVV10": 0.15, "optB88-vdW": 0.28, "RPBE": 0.24}, {"member": "Ru(0001)", "rev-vdW-DF2": 0.8, "r²SCAN+rVV10": 0.83, "optB88-vdW": 0.79, "RPBE": 0.78}], "agreement": {"margin": 0.05, "all methods but RPBE": {"on_each_member's_sign": {"agree": 2, "disagree": 0}, "on_each_pair's_order": {"agree": 1, "disagree": 0}}, "all methods": {"on_each_member's_sign": {"agree": 2, "disagree": 0}, "on_each_pair's_order": {"agree": 1, "disagree": 0}}, "r²SCAN+rVV10 against rev-vdW-DF2": {"on_each_member's_sign": {"agree": 2, "disagree": 0}, "on_each_pair's_order": {"agree": 1, "disagree": 0}, "mean_difference": -0.035, "mean_absolute_difference_as_percent_of_the_mean_size": 12.4, "mean_absolute_difference_in_changes_between_members_as_percent_of_their_mean_size": 23.6}, "optB88-vdW against rev-vdW-DF2": {"on_each_member's_sign": {"agree": 2, "disagree": 0}, "on_each_pair's_order": {"agree": 1, "disagree": 0}, "mean_difference": 0.01, "mean_absolute_difference_as_percent_of_the_mean_size": 3.8, "mean_absolute_difference_in_changes_between_members_as_percent_of_their_mean_size": 7.3}, "RPBE against rev-vdW-DF2": {"on_each_member's_sign": {"agree": 2, "disagree": 0}, "on_each_pair's_order": {"agree": 1, "disagree": 0}, "mean_difference": -0.015, "mean_absolute_difference_as_percent_of_the_mean_size": 2.9, "mean_absolute_difference_in_changes_between_members_as_percent_of_their_mean_size": 1.8}}}, {"quantity": "the barrier, as the rise from the reactants to the highest of them, the top and the products, in eV", "methods_and_checks": ["Plane-wave PAW DFT. rev-vdW-DF2 made the structures and vibrations, from starts that learned potentials proposed, and r²SCAN+rVV10, optB88-vdW and RPBE are single points on those structures. optB88-vdW is close kin to rev-vdW-DF2, so their agreement shows little, and RPBE has no dispersion, so it binds large fragments too weakly. A star marks what is adsorbed. Each fragment is alone in its cell on a clean face, where a film that grows is crowded and rough. Energies are electronic, with no zero-point energy unless they say so. Against 15 barriers of small molecules on Ru, Rh, Ir and NiAl, derived from measurements (three are those of functionals that match molecular beams, one of them RPBE), the mean absolute error was 0.41 eV (46% of the mean size) in rev-vdW-DF2, 0.50 (55%) in r²SCAN+rVV10, 0.35 (39%) in optB88-vdW and 0.16 (18%) in RPBE. On average rev-vdW-DF2 put the 7 from the gas 0.56 eV (77%) too low, the 5 splittings on the surface 0.29 eV (31%) too low and the 3 recombinations 0.28 eV (22%) too high. In rev-vdW-DF2, 29 differences between them of over 0.2 eV (0.87 on average) were 58% off, and 86% had the right sign. So rev-vdW-DF2 missed our pass mark (0.2 eV and 25%, with differences under 50% off and 85% right in sign). RPBE met it. Trends between faces are barely tested. No measured case had a halogen, a precursor or a large ligand, or was on Mo or a silicide."], "members": [{"member": "Ir(100)", "rev-vdW-DF2": 0.89, "r²SCAN+rVV10": 0.96, "optB88-vdW": 0.92, "RPBE": 1.0}, {"member": "Ru(0001)", "rev-vdW-DF2": 1.8, "r²SCAN+rVV10": 1.92, "optB88-vdW": 1.8, "RPBE": 1.82}], "agreement": {"margin": 0.05, "all methods but RPBE": {"on_each_member's_sign": {"agree": 2, "disagree": 0}, "on_each_pair's_order": {"agree": 1, "disagree": 0}}, "all methods": {"on_each_member's_sign": {"agree": 2, "disagree": 0}, "on_each_pair's_order": {"agree": 1, "disagree": 0}}, "r²SCAN+rVV10 against rev-vdW-DF2": {"on_each_member's_sign": {"agree": 2, "disagree": 0}, "on_each_pair's_order": {"agree": 1, "disagree": 0}, "mean_difference": 0.095, "mean_absolute_difference_as_percent_of_the_mean_size": 7.1, "mean_absolute_difference_in_changes_between_members_as_percent_of_their_mean_size": 5.5}, "optB88-vdW against rev-vdW-DF2": {"on_each_member's_sign": {"agree": 2, "disagree": 0}, "on_each_pair's_order": {"agree": 1, "disagree": 0}, "mean_difference": 0.015, "mean_absolute_difference_as_percent_of_the_mean_size": 1.1, "mean_absolute_difference_in_changes_between_members_as_percent_of_their_mean_size": 3.3}, "RPBE against rev-vdW-DF2": {"on_each_member's_sign": {"agree": 2, "disagree": 0}, "on_each_pair's_order": {"agree": 1, "disagree": 0}, "mean_difference": 0.065, "mean_absolute_difference_as_percent_of_the_mean_size": 4.8, "mean_absolute_difference_in_changes_between_members_as_percent_of_their_mean_size": 9.9}}}]}